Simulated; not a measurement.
{"material": "amorphous Fe₆₂B₂₆Co₁₂", "nominal_atomic_percent": {"B": 26.0, "Co": 12.0, "Fe": 62.0}, "how_its_cells_were_made": "The learned potential PET-OMat-S 1.0 cooled 4 melts of about 100 atoms (starting temperature 2600 to 2800 K) at 71 to 78 K/ps, with its pressure corrected to DFT's, to 45% of their starting temperature, and then to 300 K in a few ps. VASP, in r²SCAN at one k-point, with collinear spin from a ferromagnetic start, then relaxed each glass's atoms and volume at 0 K. So fast a quench leaves more disorder than a real glass has, and the composition may really crystallise or unmix.", "cell": "Number 4 of 4. One cell's values scatter about the glass's.", "atoms_in_the_cell": {"B": 26, "Co": 12, "Fe": 62}, "structure": {"method": "A learned potential's quench, relaxed in r²SCAN by VASP.", "cubic_cell_side_angstrom": 10.004, "positions_angstrom": {"B": [[3.46, 4.65, 8.23], [5.47, 9.06, 2.0], [3.8, 4.69, 4.92], [5.42, 6.34, 0.61], [1.95, 4.0, 1.24], [2.66, 0.43, 10.0], [7.77, 3.98, 8.19], [6.35, 0.34, 4.26], [0.71, 1.75, 8.4], [2.59, 3.71, 9.54], [2.66, 1.96, 4.89], [8.28, 7.62, 2.88], [9.61, 1.27, 5.69], [7.32, 8.97, 9.91], [2.86, 8.43, 3.46], [10.0, 7.07, 2.4], [6.34, 0.17, 0.8], [5.81, 3.22, 2.63], [7.71, 9.29, 6.88], [2.71, 7.71, 7.64], [0.24, 7.39, 5.41], [8.9, 0.5, 4.22], [4.74, 1.35, 7.53], [8.03, 4.42, 9.92], [7.71, 3.19, 5.25], [1.83, 0.75, 1.68]], "Co": [[0.19, 7.22, 9.95], [0.72, 7.42, 7.42], [0.24, 4.58, 0.21], [5.36, 1.13, 2.47], [3.16, 0.58, 3.49], [6.25, 6.46, 4.89], [8.9, 8.5, 1.22], [9.62, 9.3, 6.06], [1.48, 6.78, 3.83], [0.28, 4.76, 3.0], [5.74, 9.75, 6.36], [6.53, 4.73, 1.23]], "Fe": [[5.08, 5.14, 3.0], [7.4, 6.87, 9.83], [1.28, 3.81, 7.82], [8.32, 0.8, 0.38], [4.4, 7.82, 6.35], [3.85, 4.99, 0.56], [5.01, 1.54, 5.12], [4.9, 8.88, 4.0], [2.81, 1.76, 8.48], [9.05, 0.84, 7.73], [3.43, 2.32, 1.22], [3.65, 3.13, 6.46], [1.39, 8.68, 1.98], [5.39, 8.37, 0.11], [1.76, 3.91, 5.0], [5.03, 5.32, 6.69], [5.8, 3.82, 4.93], [7.63, 1.14, 5.71], [6.7, 0.45, 8.47], [6.16, 5.04, 8.85], [7.4, 9.58, 2.62], [6.38, 7.14, 2.46], [4.08, 9.32, 8.25], [7.53, 4.98, 6.35], [6.57, 2.46, 0.66], [8.42, 7.18, 6.5], [3.92, 2.99, 3.66], [9.74, 0.81, 2.28], [1.31, 1.82, 6.43], [6.41, 7.76, 7.76], [9.06, 2.76, 9.15], [4.28, 6.67, 8.72], [2.78, 4.85, 2.93], [1.08, 0.56, 4.35], [1.13, 2.27, 0.34], [3.56, 9.53, 1.54], [8.84, 8.62, 8.56], [2.11, 8.41, 5.53], [3.89, 7.21, 1.91], [1.53, 2.54, 2.85], [6.43, 2.71, 7.15], [4.74, 0.95, 9.81], [3.82, 6.7, 4.36], [9.53, 2.8, 4.28], [9.08, 5.65, 8.36], [7.57, 4.46, 3.46], [7.44, 1.99, 3.34], [2.67, 5.83, 6.51], [1.89, 5.9, 8.86], [2.44, 8.16, 9.74], [3.26, 0.38, 6.18], [0.16, 5.33, 6.04], [8.9, 3.16, 1.66], [7.43, 8.56, 4.81], [9.18, 3.13, 6.75], [9.76, 8.66, 3.74], [4.69, 3.13, 8.86], [1.5, 9.66, 7.84], [1.61, 6.15, 1.37], [8.64, 5.83, 1.53], [8.88, 6.29, 4.22], [0.52, 9.98, 9.95]]}}, "density": {"method": "The volume that VASP's r²SCAN gave after the learned potential's quench.", "known_error": "Against 31 measured amorphous metals it was 3% high on average, and its root-mean-square error in a change was 9%.", "g_per_cm3": 7.38}}